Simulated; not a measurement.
{"formula": "Mg5Ni4Cu", "space_group": "P4/mmm", "property": "relaxed structure and formation energy", "method": {"name": "r²SCAN", "program": "dft", "known_error": "On magnetic metals in our tests, it missed measured formation enthalpies by 0.08 eV per atom and volumes by 2% on average. Its competing phases and elements may have used any of our builds. Put on one zero, their energies agreed within 0.13 meV per atom in nine of ten, but about one magnetic run in fifty ended in another state."}, "notes": ["A learned potential took the relaxation's first steps, and DFT finished it. No distortion of lower symmetry was looked for, except any that an order of spins or orbitals brings, so the crystal may be unstable against one.", "The hull is built from a list of measured and predicted phases of these elements, in the same method. Most of those were relaxed by a learned potential and then loosely by DFT, which in a few left the potential's cell as it was.", "In our tests the cohesive energies of 22 transition metals missed by 0.4 eV per atom on average, and a compound carries its elements' errors in proportion.", "The states at the Fermi level are averaged over about 0.1 eV.", "A label such as Mg1 counts that element's sites, in the structure's order.", "The formation energy is relative to hcp Mg, ferromagnetic fcc Ni and fcc Cu.", "Our list of phases has no other structure of this formula, so none was compared."], "caution": "Some of these results are doubtful; see the notes after them.", "values": {"formation_energy_eV_per_atom": -0.08, "energy_above_hull_meV_per_atom": 60, "cohesive_energy_eV_per_atom": 3.19, "band_gap_eV": 0.0, "states_at_fermi_level_per_eV_per_atom": 0.36, "unenhanced_sommerfeld_coefficient_mJ_per_K2_per_mol_of_atoms": 0.86, "density_g_per_cm3": 4.98, "volume_Å3_per_atom": 13.99, "magnetic_order": "antiferromagnetic", "kind_of_order_is_decided_in_this_method": false, "net_moment_μB_per_formula_unit": 0.0, "dimensions_of_bonding": 3, "is_polar": false, "nearest_neighbours_Å": {"Mg–Ni": 2.61, "Mg–Cu": 2.69}, "neighbours": {"Mg1": "8 Ni at 2.61 Å and 6 Mg (4 at 3.00 and 2 at 3.05 Å)", "Mg2": "8 Ni (4 at 2.61 and 4 at 2.62 Å) and 6 Mg (4 at 3.00, 1 at 3.05 and 1 at 3.07 Å)", "Mg3": "4 Ni at 2.63 Å, 4 Cu at 2.69 Å and 5 Mg (4 at 3.00 and 1 at 3.07 Å)", "Ni1": "8 Mg (4 at 2.61 and 4 at 2.62 Å) and 6 Ni (4 at 3.00, 1 at 3.03 and 1 at 3.05 Å)", "Ni2": "8 Mg (4 at 2.61 and 4 at 2.63 Å) and 5 Ni (4 at 3.00 and 1 at 3.05 Å)", "Cu": "8 Mg at 2.69 Å and 4 Cu at 3.00 Å"}, "shortest_distances_of_other_pairs_Å": {"Ni–Cu": 3.21}, "lowest_mixture_of_other_formulas": [{"formula": "Mg4NiCu", "space_group": "P6_222", "share_of_atoms": 0.5, "formation_energy_eV_per_atom": -0.113, "structure_is_from": "the Materials Project"}, {"formula": "MgNi2", "space_group": "P6_3/mmc", "share_of_atoms": 0.467, "formation_energy_eV_per_atom": -0.167, "structure_is_from": "the Materials Project"}, {"formula": "Mg2NiCu3", "space_group": "R-3m", "share_of_atoms": 0.033, "formation_energy_eV_per_atom": -0.137, "structure_is_from": "Alexandria"}], "energy_above_that_mixture_meV_per_atom": 60}, "structure": {"cell": {"a": 2.999, "c": 15.557}, "sites": [["Mg", "1a", 0, 0, 0], ["Mg", "2g", 0, 0, 0.196], ["Mg", "2g", 0, 0, 0.3932], ["Ni", "2h", 0.5, 0.5, 0.0974], ["Ni", "2h", 0.5, 0.5, 0.2934], ["Cu", "1d", 0.5, 0.5, 0.5]], "relaxed_in": "r²SCAN", "before_relaxation": {"source": "a calculated one from the Alexandria database", "space_group": "P4/mmm", "cell": {"a": 3.036, "c": 15.648}, "sites": [["Mg", "1a", 0, 0, 0], ["Mg", "2g", 0, 0, 0.1953], ["Mg", "2g", 0, 0, 0.3918], ["Ni", "2h", 0.5, 0.5, 0.0971], ["Ni", "2h", 0.5, 0.5, 0.2927], ["Cu", "1d", 0.5, 0.5, 0.5]]}}, "notes_on_the_results": {"notes": ["The magnetic order is undecided, since the lowest states are too close to rank with confidence. DFT often gives a metal weak moments that the real one lacks, so this one's may not be real."]}, "run_times": {"relaxation_and_ground_state": ["The learned potential PET-OMat, first guess at the structure, which DFT may not use (10 atoms): 11 s on 4 vCPUs (Intel Xeon).", "r²SCAN single point, 4 runs (10 atoms): from 11 s (64 k-points, spin-polarised) to 44 s (288 k-points, spin-polarised, light settings) on 4 vCPUs (AMD EPYC), summing to 87 s.", "r²SCAN single point, 13 runs (spin-polarised): from 14 s (20 atoms, 144 k-points, light settings) to 57 s (40 atoms, 72 k-points, light settings) on 16 vCPUs (AMD EPYC), summing to 5.7 min.", "r²SCAN relaxation, 2 runs (10 atoms, spin-polarised, 4 steps): 12 s (288 k-points) and 23 s (676 k-points) on 16 vCPUs (AMD EPYC).", "r²SCAN single point with band energies (20 atoms, 338 k-points, bands at 126 k-points, spin-polarised): 62 s on 16 vCPUs (AMD EPYC).", "Together these used 2.1 vCPU-hours."]}}